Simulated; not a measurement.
{"formula": "MnAl2Br2Cl6", "space_group": "C2/m", "property": "effective masses", "method": {"name": "r²SCAN+U+rVV10 without spin–orbit coupling or phonons, as the bare bands' conductivity masses, averaged over each edge's carriers at 300 K", "program": "The DFT code and BoltzTraP2 26.3.1"}, "notes": ["A carrier's mass is the harmonic mean over directions.", "The distance to the next band is the least at one k-point, among the states within 0.1 eV of the edge.", "The moments are held in their order, which a real crystal may have lost at 300 K. Another order, even of nearly the same energy, can halve or double a heavy mass.", "Values are capped at 50 mₑ. A heavier mass is only rough, and the interpolation's noise can make it far too light.", "These masses can depend strongly on the U, and with the same U two codes differed by a quarter in one of our tests. Real carriers in such a crystal may hop as small polarons, which are left out.", "The remaining notes are on the crystal's structure and ground state.", "In our tests on five chlorides and bromides, the gap in r²SCAN with a U was up to 1.5 eV too narrow.", "r²SCAN+U+rVV10 can choose the wrong magnetic order, or give one to a crystal that really has none."], "caution": "Some of these results are doubtful; see the notes after them.", "values": {"electron_mass_mₑ": "over 50", "electron_masses_by_direction_mₑ": {"along b": 40, "at 24° from the normal to the ab plane": "over 50", "along [10−1]": "over 50"}, "electron_density_of_states_mass_mₑ": 13, "effective_density_of_conduction_states_at_300_K_per_cm3": 1.2e+21, "distance_to_the_next_conduction_band_of_its_spin_eV": 0.11, "hole_mass_mₑ": 30, "hole_masses_by_direction_mₑ": {"at 4° from [10−1]": 23, "along b": 25, "at 29° from the normal to the ab plane": "over 50"}, "hole_density_of_states_mass_mₑ": 13, "effective_density_of_valence_states_at_300_K_per_cm3": 1.2e+21, "distance_to_the_next_valence_band_of_its_spin_eV": 0.0}, "structure": {"cell": {"a": 12.827, "b": 7.712, "c": 6.151, "beta": 93.64}, "sites": [["Mn", "2a", 0, 0, 0], ["Al", "4i", 0.1782, 0, 0.6394], ["Br", "4i", 0.1784, 0, 0.2626], ["Cl", "4i", 0.3352, 0, 0.7578], ["Cl", "8j", 0.0876, 0.2161, 0.7572]], "relaxed_in": "r²SCAN+U+rVV10 (U = 1.7 eV on Mn)", "starting_structure": "a calculated one from the Open Quantum Materials Database"}, "ground_state": {"method": "r²SCAN+U+rVV10", "program": "dft", "energy_above_hull_meV_per_atom": 48, "magnetic_order": "antiferromagnetic"}, "notes_on_the_results": {"notes": ["Electrons: 39.9 mₑ along b, 97 at 24° from the normal to the ab plane and 140 along [10−1], with a harmonic mean of 71. Their density-of-states mass, with all bands and valleys, is 13.0 mₑ. At the edge's own wavevector, the next band of its spin lies 0.19 eV higher. Among the states within 0.1 eV of the edge, that vertical distance falls to about 0.11 eV.", "Holes: 23.4 mₑ at 4° from [10−1], 25.0 along b and 54 at 29° from the normal to the ab plane, with a harmonic mean of 29.6. Their density-of-states mass, with all bands and valleys, is 13.0 mₑ. At the edge's own wavevector, the next band of its spin lies 0.17 eV lower. Among the states within 0.1 eV of the edge, that vertical distance falls to zero.", "The magnetic cell is twice as large as the crystal's primitive cell. That folds the bands, so the next band can be the same one, brought from another wavevector.", "The remaining notes are on the crystal's structure and ground state.", "The crystal's relaxation moved far from the starting structure."], "on_the_method": {"known_error": "We have no test on magnets or on bands as narrow as its electrons' and holes', whose masses depend strongly on the functional and the U, and whose real carriers often hop as small polarons."}}, "run_times": {"this_property": ["r²SCAN+U+rVV10 single point with band energies, 5 runs (22 atoms, 72 k-points, spin-polarised): from 31 s (bands at 32 k-points) to 1.9 min (bands at 320 k-points) on 16 vCPUs (Intel Xeon), summing to 6.0 min.", "BoltzTraP2, band interpolation and Boltzmann transport (22 atoms, 20 bands, 200 irreducible k-points): 8 s on 4 vCPUs (AMD EPYC).", "Together these used 96 vCPU-minutes."]}}